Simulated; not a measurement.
{"formula": "Na2Ag2CaBr6", "space_group": "C2/m", "property": "relaxed structure and formation energy", "method": {"name": "r²SCAN+rVV10", "program": "dft"}, "notes": ["The hull is built from a list of measured and predicted phases of these elements, in the same method. Most of those were relaxed by a learned potential and then loosely by DFT, which in a few left the potential's cell as it was.", "In our tests the cohesive energies of 22 transition metals missed by 0.4 eV per atom on average, and a compound carries its elements' errors in proportion.", "A label such as Br1 counts that element's sites, in the structure's order.", "The formation energy is relative to bcc Na, fcc Ag, fcc Ca and solid Br₂.", "Our list of phases has no other structure of this formula, so none was compared.", "r²SCAN+rVV10 puts Cu's and Ag's filled d levels too high, so such a compound's gap is typically 1 to 2 eV too narrow, and can close."], "caution": "Some of these results are doubtful; see the notes after them.", "values": {"formation_energy_eV_per_atom": -1.417, "energy_above_hull_meV_per_atom": 23, "cohesive_energy_eV_per_atom": 3.21, "band_gap_eV": 3.2, "gap_is_direct": false, "least_direct_gap_eV": 3.37, "density_g_per_cm3": 4.4, "volume_Å3_per_atom": 26.8, "magnetic_order": "none", "dimensions_of_bonding": 3, "is_polar": false, "nearest_neighbours_Å": {"Ag–Br": 2.84, "Ca–Br": 2.87, "Na–Br": 2.91}, "neighbours": {"Na": "6 Br (2 at 2.91, 2 at 2.92 and 2 at 2.96 Å) [NaBr₆ octahedron]", "Ag": "6 Br (2 at 2.84, 2 at 2.90 and 2 at 2.92 Å) [AgBr₆ octahedron]", "Ca": "6 Br (2 at 2.87 and 4 at 2.90 Å) [CaBr₆ octahedron]", "Br1": "1 Ca at 2.87 Å, 2 Ag at 2.90 Å and 2 Na at 2.92 Å", "Br2": "2 Ag at 2.84 and 2.92 Å, 1 Ca at 2.90 Å and 2 Na at 2.91 and 2.96 Å"}, "lowest_mixture_of_other_formulas": [{"formula": "AgBr", "space_group": "Fm-3m", "share_of_atoms": 0.364, "formation_energy_eV_per_atom": -0.436, "structure_is_from": "the Materials Project"}, {"formula": "NaBr", "space_group": "Fm-3m", "share_of_atoms": 0.364, "formation_energy_eV_per_atom": -1.8, "structure_is_from": "the Materials Project"}, {"formula": "CaBr2", "space_group": "R-3m", "share_of_atoms": 0.273, "formation_energy_eV_per_atom": -2.298, "structure_is_from": "Alexandria"}], "energy_above_that_mixture_meV_per_atom": 23}, "structure": {"cell": {"a": 7.239, "b": 12.485, "c": 6.941, "beta": 109.95}, "sites": [["Na", "4g", 0, 0.3343, 0], ["Ag", "4h", 0, 0.1671, 0.5], ["Ca", "2a", 0, 0, 0], ["Br", "4i", 0.2441, 0, 0.7498], ["Br", "8j", 0.2433, 0.1668, 0.2535]], "relaxed_in": "r²SCAN+rVV10", "before_relaxation": {"source": "a calculated one from the Alexandria database", "space_group": "C2/m", "cell": {"a": 7.474, "b": 13.033, "c": 7.061, "beta": 101.09}, "sites": [["Na", "4g", 0, 0.3334, 0], ["Ag", "4h", 0, 0.118, 0.5], ["Ca", "2a", 0, 0, 0], ["Br", "4i", 0.2788, 0, 0.7657], ["Br", "8j", 0.1966, 0.1647, 0.2365]]}}, "notes_on_the_results": {"notes": ["DFT reaches this structure both by itself and after a learned potential has taken the relaxation's first steps. No distortion of lower symmetry was looked for, except any that an order of spins or orbitals brings, so the crystal may be unstable against one.", "The crystal's relaxation moved far from the starting structure.", "Through its 6 Br, Na shares edges with 3 Na, 4 Ag and 3 Ca, and corners with 4 Ag. Through its 6 Br, Ag shares edges with 4 Na, 3 Ag and 2 Ca, and corners with 4 Na and 2 Ca. Through its 6 Br, Ca shares edges with 6 Na and 4 Ag, and corners with 4 Ag.", "The CaBr₂ in the mixture lies 7 meV per atom below a measured form, which is in space group Pnnm (COD 4031227).", "No moments survive from a start with parallel spins.", "The band gap is indirect, from a point near k = (0.6, 0, −0.61) to Γ. The least direct gap lies at Γ. Here k is in the reciprocal axes of the conventional cell."], "on_the_method": {"known_error": "On compounds with a large volume per atom in our tests, it missed measured formation enthalpies by 0.06 eV per atom and volumes by 1.7% on average. Its competing phases and elements may have used any of our builds. Put on one zero, their energies agreed within 0.13 meV per atom in nine of ten, but about one magnetic run in fifty ended in another state."}}, "run_times": {"relaxation_and_ground_state": ["The learned potential PET-MAD, first guess at the structure, which DFT may not use (11 atoms): 16 s on 4 vCPUs (AMD EPYC).", "r²SCAN+rVV10 single point, 2 runs (11 atoms, spin-polarised): 23 s (36 k-points) and 23 s (30 k-points) on 4 vCPUs (Intel Xeon).", "r²SCAN+rVV10 single point (11 atoms, 150 k-points): 10 s on 16 vCPUs (Intel Xeon).", "r²SCAN+rVV10 relaxation, 3 runs (11 atoms): from 5 s (3×3×3 k-mesh, 2 steps) to 14 s (36 k-points, 6 steps) on 16 vCPUs (Intel Xeon), summing to 29 s.", "r²SCAN+rVV10 single point with band energies (11 atoms, 36 k-points, bands at 83 k-points): 9 s on 16 vCPUs (Intel Xeon).", "r²SCAN+rVV10 single point with band energies (11 atoms, 36 k-points, bands at 30 k-points): 30 s on 4 vCPUs (Intel Xeon).", "Together these used 19 vCPU-minutes."]}}